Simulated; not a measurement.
{"formula": "Cs5P5Se12", "space_group": "P-4", "property": "a calculation that gave no result", "of": "the gap in a hybrid that is tuned to an exact condition in this crystal", "method": {"name": "an optimally tuned hybrid, starting from the crystal as relaxed in r²SCAN+rVV10", "program": "Our DFT code; Quantum ESPRESSO 7.5 and the patched development version 8.0dev_s227 for the tuning; Wannier90 4.0.3", "in_general": "It is a PBE-based variant of Wing et al.'s hybrid (arXiv:2012.03278). Exact exchange has a share 1/ε∞ at long range. At short range it is tuned until removing an electron from a valence Wannier function costs its level's depth. Elements beyond Ni bring spin–orbit coupling. On 16 simple solids' measured cells, ours missed measured gaps by 0.13 eV on average, 0.4 at worst, allowing for omitted zero-point motion. Quantum ESPRESSO gives the energies, Wannier90 the function, pydefect the images' term and our DFT code the bands. Our own scripts find the share and the function's level and spread, and take spin–orbit coupling and off-mesh edges from a simpler hybrid."}, "notes": ["Its times may leave out other runs that it had begun."], "structure": {"cell": {"a": 13.877, "c": 7.524}, "sites": [["Cs", "2e", 0, 0, 0.2478], ["Cs", "4h", 0.0334, 0.3239, 0.2541], ["Cs", "4h", 0.3141, 0.3455, 0.7299], ["P", "2g", 0, 0.5, 0.7555], ["P", "4h", 0.1132, 0.7444, 0.7469], ["P", "4h", 0.2016, 0.6066, 0.7328], ["Se", "4h", 0.0352, 0.314, 0.7487], ["Se", "4h", 0.1301, 0.5209, 0.9577], ["Se", "4h", 0.1487, 0.8231, 0.5071], ["Se", "4h", 0.151, 0.816, 0.9925], ["Se", "4h", 0.1629, 0.5335, 0.4888], ["Se", "4h", 0.3508, 0.6292, 0.782]], "relaxed_in": "r²SCAN+rVV10", "starting_structure": "a measured one from the Crystallography Open Database"}, "notes_on_the_results": {"notes": ["The electrons did not reach self-consistency in the tuning's supercell."]}, "run_times": {"this_calculation": ["Quantum ESPRESSO and Wannier90, range-separated hybrid ΔSCF removal energy of a Wannier function, from a neutral and a charged supercell (88 atoms, 1 k-point, reduced cutoffs): 5.6 h on 16 vCPUs (Intel Xeon).", "pydefect, image-charge correction: 2 s on 4 vCPUs (Intel Xeon).", "Quantum ESPRESSO and Wannier90, range-separated hybrid ΔSCF removal energy of a Wannier function, from a neutral and a charged supercell, with its SCF unconverged, 2 runs (reduced cutoffs): 4.7 to 6.1 h each on 16 vCPUs (Intel Xeon)."]}}